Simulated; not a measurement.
{"formula": "RaGd2CoO5", "space_group": "Immm", "property": "altermagnetism and spin splitting", "method": {"name": "r²SCAN+U (U = 2.3 eV on Co)", "program": "dft", "known_error": "Its classing of a given order agreed with a second analysis for all 137 antiferromagnets in our tests, so it is as sure as the calculated order and structure."}, "notes": ["The values leave out spin–orbit coupling.", "The remaining notes are on the crystal's structure and ground state.", "Nearly all the compounds of Ra from which the hull is built are copies of like elements' compounds, so a missing competing phase is likelier than usual.", "In our tests on oxides, the gap in r²SCAN with a U missed measured ones by 0.5 eV on average, and was about as often too wide as too narrow.", "r²SCAN+U can choose the wrong magnetic order, or give one to a crystal that really has none."], "values": {"is_altermagnet": false, "largest_spin_moment_within_a_sphere_μB": 6.86}, "structure": {"cell": {"a": 3.804, "b": 5.901, "c": 11.647}, "sites": [["Ra", "2a", 0, 0, 0], ["Gd", "4j", 0.5, 0, 0.2959], ["Co", "2c", 0.5, 0.5, 0], ["O", "2d", 0.5, 0, 0.5], ["O", "8l", 0, 0.2389, 0.3496]], "relaxed_in": "r²SCAN+U (U = 2.3 eV on Co)", "starting_structure": "a guess, made by putting other elements into another crystal's structure, with its cell estimated from like compounds, by learned potentials and a fit to DFT's volumes"}, "ground_state": {"method": "r²SCAN+U", "program": "dft", "energy_above_hull_meV_per_atom": 0, "magnetic_order": "antiferromagnetic"}, "notes_on_the_results": {"notes": ["In the calculated order, Co spins are opposed in all of the Co–Co pairs at 3.80 Å. In the calculated order, Gd spins are opposed in half of the Gd–Gd pairs at 3.67 Å and in all at 3.80 Å. The real crystal's pattern can be another.", "It isn't an altermagnet, since a translation takes one spin's atoms to the other's, which makes the two spins' bands the same at every k-point. None of the orders that were searched is one."]}}